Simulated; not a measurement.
{"material": "amorphous Hf₀.₆Mg₀.₄O₁.₆ on GaN", "family": "amorphous insulators on GaN and silicon carbide", "design": {"channel": "GaN", "host": "Hf", "guest": "Mg", "share": 0.4, "nitrogen": 0}, "what": "one periodic stack of amorphous Hf₀.₆Mg₀.₄O₁.₆ and GaN(0001), with two interfaces", "formula": "Ga120Hf27Mg18H18N120O81", "method": "Quenched from the melt with the learned potential PET-MAD, and partly relaxed in r²SCAN with the channel's inner planes held. The barriers use this stack's line-up, HSE06 edges for the channel, and dielectric-dependent PBE0 edges for the vibrating glass. The channel is two mirrored halves, whose backs are capped with hydrogen and face each other across a gap.", "check_against_measurements": {"summary": "Barriers for holes were compared with 18 photoemission values from three groups, mostly of simple oxides on GaN. A change of insulator within one group's values was 0.63 eV off, against 1.03 eV for predicting no change, but among the metal oxides alone it was hardly better than predicting no change. Barriers for electrons failed the same check (1.6 eV off, no better than no change), and oxynitrides, the interface's own dipole and the other properties are unchecked.", "properties": {"barrier for holes": {"bar": "missed, with an error in a change of 0.63 eV, where 0.5 was allowed and predicting no change gives 1.03", "least_change_taken_as_resolved": "0.65 eV"}}, "failed": {"barrier for electrons": "an error in a change of 1.63 eV, against a bar of 0.50 and 1.60 for predicting no change"}}, "known_limit": "Against 12 measured cases on GaN and SiC, ten of this method's conduction edges were within about 0.8 eV, as often high as low. MgO's was about 3 eV too low, and that of an oxide of Al and Ti 1.5 eV too high. So a change in the barrier for electrons between insulators was no better than predicting none.", "caveats": ["By our own rule, a cell is partly crystallised if its cations' strongest Bragg peak is over half a perfect crystal's. Glassy ones have 0.15 to 0.4 of it, and some lie between.", "The hybrid's gaps of these glasses can miss those of real films by about 2 eV either way. Silica's is 9.9 eV against a measured 8.9 (Afanas'ev and Stesmans, 2000), and MgO's barriers on GaN are 2.3 eV for holes and 0.1 for electrons, against a measured 1.2 and 2.8 (Supardan and colleagues, 2019)."], "against_photoemission": "This very pair wasn't compared. In the check's HfO₂ on GaN, the barrier for holes is 0.31 eV above the median of 2 series of measurements (whose values span 1.3 eV). This design may miss by another amount.", "quench_ps": 13.8, "partly_crystallised": false, "strongest_bragg_peak_of_the_cations": 0.321, "barriers_ev": {"electrons": 1.686, "holes": 1.399}, "r2scan_gap_at_one_k_point_ev": 2.405, "largest_force_left_ev_angstrom": 0.048, "structure_from_learned_potential": {"lattice_angstrom": [[9.567, 5.524, 0.0], [-9.567, 5.524, 0.0], [0.0, 0.0, 46.762]], "sites_fractional": [["Ga", 0.9972, 0.5036, 0.6008], ["Ga", 0.1643, 0.8375, 0.6003], ["Ga", 0.0001, 0.0068, 0.6007], ["Ga", 0.1666, 0.3434, 0.5975], ["Ga", 0.331, 0.673, 0.5992], ["Ga", 0.332, 0.1698, 0.5923], ["Ga", 0.4983, 0.5074, 0.6008], ["Ga", 0.6653, 0.8373, 0.6009], ["Ga", 0.5022, 0.0051, 0.6011], ["Ga", 0.6697, 0.3365, 0.6009], ["Ga", 0.834, 0.6732, 0.5995], ["Ga", 0.8353, 0.1722, 0.6027], ["N", 0.163, 0.6694, 0.5861], ["N", 0.3342, 0.0037, 0.586], ["N", 0.1667, 0.1736, 0.5856], ["N", 0.3349, 0.5073, 0.5854], ["N", 0.4991, 0.8381, 0.5863], ["N", 0.5012, 0.3391, 0.5876], ["N", 0.6646, 0.6698, 0.5861], ["N", 0.8326, 0.0053, 0.5875], ["N", 0.6693, 0.17, 0.5868], ["N", 0.8313, 0.5044, 0.5865], ["N", 0.9998, 0.8414, 0.5858], ["N", 0.9968, 0.3373, 0.5859], ["Ga", 0.1658, 0.6663, 0.5446], ["Ga", 0.3336, 0.9981, 0.5438], ["Ga", 0.1645, 0.1668, 0.5434], ["Ga", 0.3342, 0.5016, 0.5441], ["Ga", 0.5003, 0.8339, 0.5448], ["Ga", 0.5027, 0.3364, 0.5442], ["Ga", 0.6667, 0.6676, 0.5447], ["Ga", 0.8328, 0.0009, 0.5453], ["Ga", 0.6676, 0.1667, 0.5452], ["Ga", 0.8336, 0.5008, 0.5448], ["Ga", 1.0, 0.8343, 0.5446], ["Ga", 0.9981, 0.3335, 0.5445], ["N", 0.0, 0.5, 0.5308], ["N", 0.1667, 0.8333, 0.5308], ["N", 0.0, 0.0, 0.5308], ["N", 0.1667, 0.3333, 0.5308], ["N", 0.3333, 0.6667, 0.5308], ["N", 0.3333, 0.1667, 0.5308], ["N", 0.5, 0.5, 0.5308], ["N", 0.6667, 0.8333, 0.5308], ["N", 0.5, 0.0, 0.5308], ["N", 0.6667, 0.3333, 0.5308], ["N", 0.8333, 0.6667, 0.5308], ["N", 0.8333, 0.1667, 0.5308], ["Ga", 0.0, 0.5, 0.4889], ["Ga", 0.1667, 0.8333, 0.4889], ["Ga", 0.0, 0.0, 0.4889], ["Ga", 0.1667, 0.3333, 0.4889], ["Ga", 0.3333, 0.6667, 0.4889], ["Ga", 0.3333, 0.1667, 0.4889], ["Ga", 0.5, 0.5, 0.4889], ["Ga", 0.6667, 0.8333, 0.4889], ["Ga", 0.5, 0.0, 0.4889], ["Ga", 0.6667, 0.3333, 0.4889], ["Ga", 0.8333, 0.6667, 0.4889], ["Ga", 0.8333, 0.1667, 0.4889], ["N", 0.1667, 0.6667, 0.4752], ["N", 0.3333, 1.0, 0.4752], ["N", 0.1667, 0.1667, 0.4752], ["N", 0.3333, 0.5, 0.4752], ["N", 0.5, 0.8333, 0.4752], ["N", 0.5, 0.3333, 0.4752], ["N", 0.6667, 0.6667, 0.4752], ["N", 0.8333, 1.0, 0.4752], ["N", 0.6667, 0.1667, 0.4752], ["N", 0.8333, 0.5, 0.4752], ["N", 0.0, 0.8333, 0.4752], ["N", 1.0, 0.3333, 0.4752], ["Ga", 0.1667, 0.6667, 0.4334], ["Ga", 0.3333, 1.0, 0.4334], ["Ga", 0.1667, 0.1667, 0.4334], ["Ga", 0.3333, 0.5, 0.4334], ["Ga", 0.5, 0.8333, 0.4334], ["Ga", 0.5, 0.3333, 0.4334], ["Ga", 0.6667, 0.6667, 0.4334], ["Ga", 0.8333, 1.0, 0.4334], ["Ga", 0.6667, 0.1667, 0.4334], ["Ga", 0.8333, 0.5, 0.4334], ["Ga", 0.0, 0.8333, 0.4334], ["Ga", 1.0, 0.3333, 0.4334], ["N", 0.0, 0.5, 0.4197], ["N", 0.1667, 0.8333, 0.4197], ["N", 0.0, 0.0, 0.4197], ["N", 0.1667, 0.3333, 0.4197], ["N", 0.3333, 0.6667, 0.4197], ["N", 0.3333, 0.1667, 0.4197], ["N", 0.5, 0.5, 0.4197], ["N", 0.6667, 0.8333, 0.4197], ["N", 0.5, 0.0, 0.4197], ["N", 0.6667, 0.3333, 0.4197], ["N", 0.8333, 0.6667, 0.4197], ["N", 0.8333, 0.1667, 0.4197], ["Ga", 0.0, 0.5, 0.3778], ["Ga", 0.1667, 0.8333, 0.3778], ["Ga", 0.0, 0.0, 0.3778], ["Ga", 0.1667, 0.3333, 0.3778], ["Ga", 0.3333, 0.6667, 0.3778], ["Ga", 0.3333, 0.1667, 0.3778], ["Ga", 0.5, 0.5, 0.3778], ["Ga", 0.6667, 0.8333, 0.3778], ["Ga", 0.5, 0.0, 0.3778], ["Ga", 0.6667, 0.3333, 0.3778], ["Ga", 0.8333, 0.6667, 0.3778], ["Ga", 0.8333, 0.1667, 0.3778], ["N", 0.1667, 0.6667, 0.3642], ["N", 0.3333, 1.0, 0.3642], ["N", 0.1667, 0.1667, 0.3642], ["N", 0.3333, 0.5, 0.3642], ["N", 0.5, 0.8333, 0.3642], ["N", 0.5, 0.3333, 0.3642], ["N", 0.6667, 0.6667, 0.3642], ["N", 0.8333, 1.0, 0.3642], ["N", 0.6667, 0.1667, 0.3642], ["N", 0.8333, 0.5, 0.3642], ["N", 0.0, 0.8333, 0.3642], ["N", 1.0, 0.3333, 0.3642], ["H", 0.3333, 1.0, 0.3423], ["H", 0.1667, 0.1667, 0.3423], ["H", 0.3333, 0.5, 0.3423], ["H", 0.5, 0.8333, 0.3423], ["H", 0.6667, 0.6667, 0.3423], ["H", 0.6667, 0.1667, 0.3423], ["H", 0.8333, 0.5, 0.3423], ["H", 0.0, 0.8333, 0.3423], ["H", 1.0, 0.3333, 0.3423], ["Ga", 0.9995, 0.4941, 0.0011], ["Ga", 0.1678, 0.8264, 0.001], ["Ga", 1.0, 0.9909, 0.0002], ["Ga", 0.1717, 0.3284, 0.9985], ["Ga", 0.3353, 0.6587, 0.0003], ["Ga", 0.3328, 0.1599, 0.9991], ["Ga", 0.5004, 0.4941, 0.0003], ["Ga", 0.6698, 0.8292, 0.0011], ["Ga", 0.4999, 0.9947, 0.0016], ["Ga", 0.6675, 0.3272, 0.001], ["Ga", 0.8324, 0.6577, 0.9989], ["Ga", 0.8371, 0.1607, 0.0018], ["N", 0.169, 0.661, 0.014], ["N", 0.3329, 0.9948, 0.0141], ["N", 0.1666, 0.16, 0.0132], ["N", 0.3341, 0.4939, 0.0143], ["N", 0.5002, 0.8275, 0.0133], ["N", 0.4988, 0.326, 0.0131], ["N", 0.6681, 0.6605, 0.0139], ["N", 0.8366, 0.9952, 0.0148], ["N", 0.6686, 0.1603, 0.0144], ["N", 0.8331, 0.4946, 0.0143], ["N", 0.9995, 0.8243, 0.0133], ["N", 0.0044, 0.3288, 0.0131], ["Ga", 0.1673, 0.6661, 0.0557], ["Ga", 0.3331, 0.9998, 0.0557], ["Ga", 0.1668, 0.1661, 0.055], ["Ga", 0.3333, 0.499, 0.0556], ["Ga", 0.4999, 0.8323, 0.0555], ["Ga", 0.4995, 0.3323, 0.0552], ["Ga", 0.6671, 0.6656, 0.0554], ["Ga", 0.834, 0.9993, 0.056], ["Ga", 0.6671, 0.1661, 0.0559], ["Ga", 0.8334, 0.5, 0.0557], ["Ga", 0.9995, 0.8319, 0.0553], ["Ga", 0.0013, 0.333, 0.0553], ["N", 0.0, 0.5, 0.0692], ["N", 0.1667, 0.8333, 0.0692], ["N", 0.0, 0.0, 0.0692], ["N", 0.1667, 0.3333, 0.0692], ["N", 0.3333, 0.6667, 0.0692], ["N", 0.3333, 0.1667, 0.0692], ["N", 0.5, 0.5, 0.0692], ["N", 0.6667, 0.8333, 0.0692], ["N", 0.5, 0.0, 0.0692], ["N", 0.6667, 0.3333, 0.0692], ["N", 0.8333, 0.6667, 0.0692], ["N", 0.8333, 0.1667, 0.0692], ["Ga", 0.0, 0.5, 0.1111], ["Ga", 0.1667, 0.8333, 0.1111], ["Ga", 0.0, 0.0, 0.1111], ["Ga", 0.1667, 0.3333, 0.1111], ["Ga", 0.3333, 0.6667, 0.1111], ["Ga", 0.3333, 0.1667, 0.1111], ["Ga", 0.5, 0.5, 0.1111], ["Ga", 0.6667, 0.8333, 0.1111], ["Ga", 0.5, 0.0, 0.1111], ["Ga", 0.6667, 0.3333, 0.1111], ["Ga", 0.8333, 0.6667, 0.1111], ["Ga", 0.8333, 0.1667, 0.1111], ["N", 0.1667, 0.6667, 0.1248], ["N", 0.3333, 1.0, 0.1248], ["N", 0.1667, 0.1667, 0.1248], ["N", 0.3333, 0.5, 0.1248], ["N", 0.5, 0.8333, 0.1248], ["N", 0.5, 0.3333, 0.1248], ["N", 0.6667, 0.6667, 0.1248], ["N", 0.8333, 1.0, 0.1248], ["N", 0.6667, 0.1667, 0.1248], ["N", 0.8333, 0.5, 0.1248], ["N", 0.0, 0.8333, 0.1248], ["N", 1.0, 0.3333, 0.1248], ["Ga", 0.1667, 0.6667, 0.1666], ["Ga", 0.3333, 1.0, 0.1666], ["Ga", 0.1667, 0.1667, 0.1666], ["Ga", 0.3333, 0.5, 0.1666], ["Ga", 0.5, 0.8333, 0.1666], ["Ga", 0.5, 0.3333, 0.1666], ["Ga", 0.6667, 0.6667, 0.1666], ["Ga", 0.8333, 1.0, 0.1666], ["Ga", 0.6667, 0.1667, 0.1666], ["Ga", 0.8333, 0.5, 0.1666], ["Ga", 0.0, 0.8333, 0.1666], ["Ga", 1.0, 0.3333, 0.1666], ["N", 0.0, 0.5, 0.1803], ["N", 0.1667, 0.8333, 0.1803], ["N", 0.0, 0.0, 0.1803], ["N", 0.1667, 0.3333, 0.1803], ["N", 0.3333, 0.6667, 0.1803], ["N", 0.3333, 0.1667, 0.1803], ["N", 0.5, 0.5, 0.1803], ["N", 0.6667, 0.8333, 0.1803], ["N", 0.5, 0.0, 0.1803], ["N", 0.6667, 0.3333, 0.1803], ["N", 0.8333, 0.6667, 0.1803], ["N", 0.8333, 0.1667, 0.1803], ["Ga", 0.0, 0.5, 0.2222], ["Ga", 0.1667, 0.8333, 0.2222], ["Ga", 0.0, 0.0, 0.2222], ["Ga", 0.1667, 0.3333, 0.2222], ["Ga", 0.3333, 0.6667, 0.2222], ["Ga", 0.3333, 0.1667, 0.2222], ["Ga", 0.5, 0.5, 0.2222], ["Ga", 0.6667, 0.8333, 0.2222], ["Ga", 0.5, 0.0, 0.2222], ["Ga", 0.6667, 0.3333, 0.2222], ["Ga", 0.8333, 0.6667, 0.2222], ["Ga", 0.8333, 0.1667, 0.2222], ["N", 0.1667, 0.6667, 0.2358], ["N", 0.3333, 1.0, 0.2358], ["N", 0.1667, 0.1667, 0.2358], ["N", 0.3333, 0.5, 0.2358], ["N", 0.5, 0.8333, 0.2358], ["N", 0.5, 0.3333, 0.2358], ["N", 0.6667, 0.6667, 0.2358], ["N", 0.8333, 1.0, 0.2358], ["N", 0.6667, 0.1667, 0.2358], ["N", 0.8333, 0.5, 0.2358], ["N", 0.0, 0.8333, 0.2358], ["N", 1.0, 0.3333, 0.2358], ["H", 0.3333, 1.0, 0.2577], ["H", 0.1667, 0.1667, 0.2577], ["H", 0.3333, 0.5, 0.2577], ["H", 0.5, 0.8333, 0.2577], ["H", 0.6667, 0.6667, 0.2577], ["H", 0.6667, 0.1667, 0.2577], ["H", 0.8333, 0.5, 0.2577], ["H", 0.0, 0.8333, 0.2577], ["H", 1.0, 0.3333, 0.2577], ["Mg", 0.271, 0.2085, 0.7046], ["O", 0.3953, 0.8134, 0.7584], ["Mg", 0.0601, 0.019, 0.8781], ["O", 0.7112, 0.0476, 0.8056], ["O", 0.9834, 0.0952, 0.7525], ["O", 0.6559, 0.2537, 0.6936], ["Mg", 0.3771, 0.4182, 0.7573], ["Mg", 0.1453, 0.2383, 0.8262], ["O", 0.5233, 0.494, 0.7897], ["O", 0.134, 0.6119, 0.8603], ["O", 0.8285, 0.1388, 0.9617], ["O", 0.0561, 0.0828, 0.6968], ["O", 0.9969, 0.1811, 0.8586], ["O", 0.9989, 0.9785, 0.9605], ["O", 0.8152, 0.8076, 0.9143], ["Hf", 0.6752, 0.7428, 0.8803], ["O", 0.7149, 0.1674, 0.8548], ["O", 0.3098, 0.444, 0.84], ["Mg", 0.1385, 0.6732, 0.6585], ["O", 0.6585, 0.5313, 0.6908], ["O", 0.3192, 0.6307, 0.9604], ["Hf", 0.2734, 0.9276, 0.7026], ["O", 0.9399, 0.3793, 0.756], ["O", 0.688, 0.0045, 0.9142], ["O", 0.6877, 0.9258, 0.7239], ["O", 0.0138, 0.1121, 0.9122], ["O", 0.3775, 0.6903, 0.8129], ["Hf", 0.6755, 0.6814, 0.6631], ["Mg", 0.1616, 0.1467, 0.9406], ["Mg", 0.9897, 0.8068, 0.9372], ["O", 0.8405, 0.819, 0.6872], ["Hf", 0.9015, 0.5228, 0.7792], ["O", 0.5066, 0.0968, 0.9085], ["O", 0.0853, 0.7906, 0.6901], ["Mg", 0.8348, 0.4812, 0.9402], ["Hf", 0.0457, 0.2056, 0.6645], ["O", 0.3185, 0.6755, 0.639], ["O", 0.152, 0.8359, 0.6383], ["Hf", 0.6389, 0.1757, 0.8167], ["O", 0.3114, 0.808, 0.9123], ["O", 0.8574, 0.8731, 0.8566], ["O", 0.9021, 0.4988, 0.6992], ["Hf", 0.1598, 0.6275, 0.9372], ["Mg", 0.5263, 0.8747, 0.7946], ["O", 0.0647, 0.6605, 0.7452], ["O", 0.8696, 0.2018, 0.6426], ["O", 0.0196, 0.6632, 0.9131], ["O", 0.2177, 0.2565, 0.7837], ["O", 0.582, 0.5712, 0.8544], ["O", 0.0235, 0.0397, 0.6396], ["O", 0.687, 0.3182, 0.9623], ["Hf", 0.8294, 0.029, 0.8385], ["O", 0.4341, 0.3181, 0.73], ["O", 0.1959, 0.4283, 0.7433], ["O", 0.6153, 0.8621, 0.8612], ["O", 0.5325, 0.6334, 0.7442], ["Mg", 0.6665, 0.6649, 0.9439], ["O", 0.1763, 0.8188, 0.9606], ["Hf", 0.184, 0.5516, 0.8258], ["O", 0.2403, 0.3397, 0.6848], ["Mg", 0.9221, 0.6806, 0.7158], ["Mg", 0.1075, 0.0498, 0.7766], ["O", 0.0646, 0.3591, 0.8094], ["O", 0.7631, 0.362, 0.8016], ["Mg", 0.0841, 0.2969, 0.8941], ["O", 0.4968, 0.6823, 0.6852], ["O", 0.1025, 0.6357, 0.7987], ["Hf", 0.1617, 0.7812, 0.8809], ["O", 0.9784, 0.0326, 0.8117], ["Mg", 0.0048, 0.8629, 0.6584], ["O", 0.6716, 0.3172, 0.6398], ["O", 0.6506, 0.7713, 0.7983], ["O", 0.2049, 0.3249, 0.9598], ["O", 0.8274, 0.6443, 0.9588], ["O", 0.8583, 0.6722, 0.7966], ["O", 0.9656, 0.3004, 0.6926], ["O", 0.5257, 0.6362, 0.9109], ["O", 0.49, 0.5228, 0.6405], ["O", 0.7558, 0.517, 0.7491], ["O", 0.3549, 0.9204, 0.8617], ["Hf", 0.2178, 0.8127, 0.7703], ["O", 0.497, 0.0105, 0.9617], ["Hf", 0.0567, 0.4754, 0.7183], ["Mg", 0.4902, 0.8432, 0.6577], ["O", 0.2502, 0.1665, 0.8515], ["Hf", 0.6762, 0.1534, 0.9407], ["Hf", 0.4984, 0.6018, 0.8192], ["O", 0.4445, 0.0119, 0.8044], ["Hf", 0.3269, 0.9833, 0.9363], ["O", 0.8303, 0.6977, 0.638], ["Hf", 0.0552, 0.2865, 0.7689], ["Hf", 0.349, 0.4885, 0.9342], ["Hf", 0.4966, 0.7743, 0.7238], ["Hf", 0.631, 0.2514, 0.8823], ["O", 0.5016, 0.5059, 0.9611], ["O", 0.3142, 0.1291, 0.9594], ["O", 0.1668, 0.9299, 0.7988], ["O", 0.5038, 0.2185, 0.8439], ["Hf", 0.4089, 0.3577, 0.8674], ["O", 0.3446, 0.1063, 0.6834], ["O", 0.1639, 0.9583, 0.9105], ["Mg", 0.5064, 0.9182, 0.888], ["O", 0.2939, 0.3355, 0.9016], ["O", 0.6938, 0.8349, 0.9626], ["O", 0.8699, 0.8002, 0.7436], ["Mg", 0.5198, 0.1591, 0.6624], ["Hf", 0.8361, 0.9846, 0.9357], ["Hf", 0.6284, 0.3888, 0.717], ["O", 0.9992, 0.5036, 0.9619], ["O", 0.1047, 0.884, 0.8535], ["Hf", 0.8362, 0.3499, 0.6661], ["O", 0.1723, 0.3634, 0.6364], ["O", 0.4146, 0.8701, 0.6966], ["Hf", 0.3242, 0.5188, 0.664], ["O", 0.5689, 0.384, 0.8911], ["O", 0.2044, 0.5813, 0.6893], ["O", 0.4993, 0.0051, 0.6398], ["O", 0.2302, 0.9584, 0.7424], ["O", 0.1729, 0.4844, 0.914], ["Hf", 0.3074, 0.0248, 0.8339], ["Mg", 0.9649, 0.8425, 0.8221], ["Hf", 0.8806, 0.9558, 0.7202], ["O", 0.9816, 0.5036, 0.6404], ["O", 0.7805, 0.3184, 0.9117], ["O", 0.6475, 0.8268, 0.64], ["Hf", 0.7036, 0.6665, 0.7691]]}, "structure_after_r2scan": {"lattice_angstrom": [[9.567, 5.524, 0.0], [-9.567, 5.524, 0.0], [0.0, 0.0, 46.762]], "sites_fractional": [["Ga", 0.997, 0.5044, 0.6008], ["Ga", 0.1641, 0.8381, 0.6001], ["Ga", 0.9998, 0.0077, 0.6009], ["Ga", 0.1665, 0.3442, 0.5977], ["Ga", 0.3308, 0.6735, 0.5993], ["Ga", 0.3318, 0.1705, 0.5926], ["Ga", 0.4983, 0.5088, 0.6008], ["Ga", 0.6657, 0.8382, 0.6011], ["Ga", 0.5022, 0.0062, 0.601], ["Ga", 0.6698, 0.3373, 0.6008], ["Ga", 0.8335, 0.6742, 0.5997], ["Ga", 0.8351, 0.1731, 0.6027], ["N", 0.163, 0.6699, 0.586], ["N", 0.3341, 0.0044, 0.5859], ["N", 0.1666, 0.1744, 0.5857], ["N", 0.3346, 0.508, 0.5855], ["N", 0.4994, 0.8387, 0.5864], ["N", 0.5011, 0.34, 0.5876], ["N", 0.6647, 0.6711, 0.5862], ["N", 0.8328, 0.0063, 0.5875], ["N", 0.6695, 0.171, 0.5867], ["N", 0.8316, 0.5057, 0.5865], ["N", 0.9994, 0.8422, 0.5859], ["N", 0.9968, 0.3382, 0.586], ["Ga", 0.1657, 0.6663, 0.5447], ["Ga", 0.3336, 0.9983, 0.5439], ["Ga", 0.1644, 0.1669, 0.5436], ["Ga", 0.3341, 0.5017, 0.5442], ["Ga", 0.5004, 0.8339, 0.5449], ["Ga", 0.5027, 0.3365, 0.5443], ["Ga", 0.6668, 0.6679, 0.5448], ["Ga", 0.8327, 0.001, 0.5455], ["Ga", 0.6678, 0.1668, 0.5452], ["Ga", 0.8337, 0.5012, 0.5449], ["Ga", 0.9997, 0.8344, 0.5447], ["Ga", 0.9981, 0.3337, 0.5447], ["N", 0.0, 0.5, 0.5308], ["N", 0.1667, 0.8333, 0.5308], ["N", 0.0, 0.0, 0.5308], ["N", 0.1667, 0.3333, 0.5308], ["N", 0.3333, 0.6667, 0.5308], ["N", 0.3333, 0.1667, 0.5308], ["N", 0.5, 0.5, 0.5308], ["N", 0.6667, 0.8333, 0.5308], ["N", 0.5, 0.0, 0.5308], ["N", 0.6667, 0.3333, 0.5308], ["N", 0.8333, 0.6667, 0.5308], ["N", 0.8333, 0.1667, 0.5308], ["Ga", 0.0, 0.5, 0.4889], ["Ga", 0.1667, 0.8333, 0.4889], ["Ga", 0.0, 0.0, 0.4889], ["Ga", 0.1667, 0.3333, 0.4889], ["Ga", 0.3333, 0.6667, 0.4889], ["Ga", 0.3333, 0.1667, 0.4889], ["Ga", 0.5, 0.5, 0.4889], ["Ga", 0.6667, 0.8333, 0.4889], ["Ga", 0.5, 0.0, 0.4889], ["Ga", 0.6667, 0.3333, 0.4889], ["Ga", 0.8333, 0.6667, 0.4889], ["Ga", 0.8333, 0.1667, 0.4889], ["N", 0.1667, 0.6667, 0.4752], ["N", 0.3333, 1.0, 0.4752], ["N", 0.1667, 0.1667, 0.4752], ["N", 0.3333, 0.5, 0.4752], ["N", 0.5, 0.8333, 0.4752], ["N", 0.5, 0.3333, 0.4752], ["N", 0.6667, 0.6667, 0.4752], ["N", 0.8333, 1.0, 0.4752], ["N", 0.6667, 0.1667, 0.4752], ["N", 0.8333, 0.5, 0.4752], ["N", 0.0, 0.8333, 0.4752], ["N", 1.0, 0.3333, 0.4752], ["Ga", 0.1667, 0.6667, 0.4334], ["Ga", 0.3333, 1.0, 0.4334], ["Ga", 0.1667, 0.1667, 0.4334], ["Ga", 0.3333, 0.5, 0.4334], ["Ga", 0.5, 0.8333, 0.4334], ["Ga", 0.5, 0.3333, 0.4334], ["Ga", 0.6667, 0.6667, 0.4334], ["Ga", 0.8333, 1.0, 0.4334], ["Ga", 0.6667, 0.1667, 0.4334], ["Ga", 0.8333, 0.5, 0.4334], ["Ga", 0.0, 0.8333, 0.4334], ["Ga", 1.0, 0.3333, 0.4334], ["N", 0.0, 0.5, 0.4197], ["N", 0.1667, 0.8333, 0.4197], ["N", 0.0, 0.0, 0.4197], ["N", 0.1667, 0.3333, 0.4197], ["N", 0.3333, 0.6667, 0.4197], ["N", 0.3333, 0.1667, 0.4197], ["N", 0.5, 0.5, 0.4197], ["N", 0.6667, 0.8333, 0.4197], ["N", 0.5, 0.0, 0.4197], ["N", 0.6667, 0.3333, 0.4197], ["N", 0.8333, 0.6667, 0.4197], ["N", 0.8333, 0.1667, 0.4197], ["Ga", 0.0, 0.5, 0.3778], ["Ga", 0.1667, 0.8333, 0.3778], ["Ga", 0.0, 0.0, 0.3778], ["Ga", 0.1667, 0.3333, 0.3778], ["Ga", 0.3333, 0.6667, 0.3778], ["Ga", 0.3333, 0.1667, 0.3778], ["Ga", 0.5, 0.5, 0.3778], ["Ga", 0.6667, 0.8333, 0.3778], ["Ga", 0.5, 0.0, 0.3778], ["Ga", 0.6667, 0.3333, 0.3778], ["Ga", 0.8333, 0.6667, 0.3778], ["Ga", 0.8333, 0.1667, 0.3778], ["N", 0.1667, 0.6667, 0.3642], ["N", 0.3333, 1.0, 0.3642], ["N", 0.1667, 0.1667, 0.3642], ["N", 0.3333, 0.5, 0.3642], ["N", 0.5, 0.8333, 0.3642], ["N", 0.5, 0.3333, 0.3642], ["N", 0.6667, 0.6667, 0.3642], ["N", 0.8333, 1.0, 0.3642], ["N", 0.6667, 0.1667, 0.3642], ["N", 0.8333, 0.5, 0.3642], ["N", 0.0, 0.8333, 0.3642], ["N", 1.0, 0.3333, 0.3642], ["H", 0.3333, 1.0, 0.3423], ["H", 0.1667, 0.1667, 0.3423], ["H", 0.3333, 0.5, 0.3423], ["H", 0.5, 0.8333, 0.3423], ["H", 0.6667, 0.6667, 0.3423], ["H", 0.6667, 0.1667, 0.3423], ["H", 0.8333, 0.5, 0.3423], ["H", 0.0, 0.8333, 0.3423], ["H", 1.0, 0.3333, 0.3423], ["Ga", 0.9992, 0.4946, 0.001], ["Ga", 0.1677, 0.8269, 0.0008], ["Ga", 0.9996, 0.9916, 0.0001], ["Ga", 0.1716, 0.3285, 0.9984], ["Ga", 0.3345, 0.6588, 0.0], ["Ga", 0.3322, 0.1602, 0.9989], ["Ga", 0.4998, 0.4946, 0.0001], ["Ga", 0.6694, 0.8297, 0.001], ["Ga", 0.4996, 0.9956, 0.0013], ["Ga", 0.6676, 0.3279, 0.0008], ["Ga", 0.8319, 0.6581, 0.9989], ["Ga", 0.8363, 0.1611, 0.0015], ["N", 0.1689, 0.6615, 0.0139], ["N", 0.3328, 0.9953, 0.014], ["N", 0.1665, 0.1603, 0.0132], ["N", 0.3339, 0.4943, 0.0141], ["N", 0.4998, 0.828, 0.0132], ["N", 0.4987, 0.3264, 0.0129], ["N", 0.6678, 0.6609, 0.0139], ["N", 0.8364, 0.9959, 0.0147], ["N", 0.6683, 0.1607, 0.0144], ["N", 0.8333, 0.4951, 0.0143], ["N", 0.9994, 0.8249, 0.0132], ["N", 0.0041, 0.3291, 0.0129], ["Ga", 0.1672, 0.6662, 0.0555], ["Ga", 0.333, 0.9999, 0.0556], ["Ga", 0.1667, 0.1661, 0.055], ["Ga", 0.3332, 0.4991, 0.0555], ["Ga", 0.4998, 0.8324, 0.0553], ["Ga", 0.4994, 0.3323, 0.0551], ["Ga", 0.6671, 0.6656, 0.0553], ["Ga", 0.834, 0.9995, 0.0559], ["Ga", 0.667, 0.1661, 0.0558], ["Ga", 0.8333, 0.5001, 0.0556], ["Ga", 0.9995, 0.8319, 0.0552], ["Ga", 0.0013, 0.333, 0.0552], ["N", 0.0, 0.5, 0.0692], ["N", 0.1667, 0.8333, 0.0692], ["N", 0.0, 0.0, 0.0692], ["N", 0.1667, 0.3333, 0.0692], ["N", 0.3333, 0.6667, 0.0692], ["N", 0.3333, 0.1667, 0.0692], ["N", 0.5, 0.5, 0.0692], ["N", 0.6667, 0.8333, 0.0692], ["N", 0.5, 0.0, 0.0692], ["N", 0.6667, 0.3333, 0.0692], ["N", 0.8333, 0.6667, 0.0692], ["N", 0.8333, 0.1667, 0.0692], ["Ga", 0.0, 0.5, 0.1111], ["Ga", 0.1667, 0.8333, 0.1111], ["Ga", 0.0, 0.0, 0.1111], ["Ga", 0.1667, 0.3333, 0.1111], ["Ga", 0.3333, 0.6667, 0.1111], ["Ga", 0.3333, 0.1667, 0.1111], ["Ga", 0.5, 0.5, 0.1111], ["Ga", 0.6667, 0.8333, 0.1111], ["Ga", 0.5, 0.0, 0.1111], ["Ga", 0.6667, 0.3333, 0.1111], ["Ga", 0.8333, 0.6667, 0.1111], ["Ga", 0.8333, 0.1667, 0.1111], ["N", 0.1667, 0.6667, 0.1248], ["N", 0.3333, 1.0, 0.1248], ["N", 0.1667, 0.1667, 0.1248], ["N", 0.3333, 0.5, 0.1248], ["N", 0.5, 0.8333, 0.1248], ["N", 0.5, 0.3333, 0.1248], ["N", 0.6667, 0.6667, 0.1248], ["N", 0.8333, 1.0, 0.1248], ["N", 0.6667, 0.1667, 0.1248], ["N", 0.8333, 0.5, 0.1248], ["N", 0.0, 0.8333, 0.1248], ["N", 1.0, 0.3333, 0.1248], ["Ga", 0.1667, 0.6667, 0.1666], ["Ga", 0.3333, 1.0, 0.1666], ["Ga", 0.1667, 0.1667, 0.1666], ["Ga", 0.3333, 0.5, 0.1666], ["Ga", 0.5, 0.8333, 0.1666], ["Ga", 0.5, 0.3333, 0.1666], ["Ga", 0.6667, 0.6667, 0.1666], ["Ga", 0.8333, 1.0, 0.1666], ["Ga", 0.6667, 0.1667, 0.1666], ["Ga", 0.8333, 0.5, 0.1666], ["Ga", 0.0, 0.8333, 0.1666], ["Ga", 1.0, 0.3333, 0.1666], ["N", 0.0, 0.5, 0.1803], ["N", 0.1667, 0.8333, 0.1803], ["N", 0.0, 0.0, 0.1803], ["N", 0.1667, 0.3333, 0.1803], ["N", 0.3333, 0.6667, 0.1803], ["N", 0.3333, 0.1667, 0.1803], ["N", 0.5, 0.5, 0.1803], ["N", 0.6667, 0.8333, 0.1803], ["N", 0.5, 0.0, 0.1803], ["N", 0.6667, 0.3333, 0.1803], ["N", 0.8333, 0.6667, 0.1803], ["N", 0.8333, 0.1667, 0.1803], ["Ga", 0.0, 0.5, 0.2222], ["Ga", 0.1667, 0.8333, 0.2222], ["Ga", 0.0, 0.0, 0.2222], ["Ga", 0.1667, 0.3333, 0.2222], ["Ga", 0.3333, 0.6667, 0.2222], ["Ga", 0.3333, 0.1667, 0.2222], ["Ga", 0.5, 0.5, 0.2222], ["Ga", 0.6667, 0.8333, 0.2222], ["Ga", 0.5, 0.0, 0.2222], ["Ga", 0.6667, 0.3333, 0.2222], ["Ga", 0.8333, 0.6667, 0.2222], ["Ga", 0.8333, 0.1667, 0.2222], ["N", 0.1667, 0.6667, 0.2358], ["N", 0.3333, 1.0, 0.2358], ["N", 0.1667, 0.1667, 0.2358], ["N", 0.3333, 0.5, 0.2358], ["N", 0.5, 0.8333, 0.2358], ["N", 0.5, 0.3333, 0.2358], ["N", 0.6667, 0.6667, 0.2358], ["N", 0.8333, 1.0, 0.2358], ["N", 0.6667, 0.1667, 0.2358], ["N", 0.8333, 0.5, 0.2358], ["N", 0.0, 0.8333, 0.2358], ["N", 1.0, 0.3333, 0.2358], ["H", 0.3333, 1.0, 0.2577], ["H", 0.1667, 0.1667, 0.2577], ["H", 0.3333, 0.5, 0.2577], ["H", 0.5, 0.8333, 0.2577], ["H", 0.6667, 0.6667, 0.2577], ["H", 0.6667, 0.1667, 0.2577], ["H", 0.8333, 0.5, 0.2577], ["H", 0.0, 0.8333, 0.2577], ["H", 1.0, 0.3333, 0.2577], ["Mg", 0.2695, 0.2094, 0.7051], ["O", 0.3929, 0.814, 0.7582], ["Mg", 0.0546, 0.0205, 0.8775], ["O", 0.7022, 0.0466, 0.8058], ["O", 0.9752, 0.101, 0.7523], ["O", 0.6549, 0.2558, 0.6937], ["Mg", 0.3736, 0.4192, 0.7575], ["Mg", 0.1374, 0.2402, 0.8262], ["O", 0.5179, 0.4961, 0.7897], ["O", 0.1285, 0.6134, 0.8602], ["O", 0.8257, 0.1389, 0.9615], ["O", 0.0508, 0.0836, 0.6969], ["O", 0.9903, 0.1817, 0.8586], ["O", 0.9976, 0.9795, 0.9604], ["O", 0.8118, 0.8067, 0.9143], ["Hf", 0.6701, 0.7443, 0.8802], ["O", 0.7104, 0.1705, 0.8541], ["O", 0.3046, 0.4442, 0.84], ["Mg", 0.1382, 0.675, 0.6584], ["O", 0.6425, 0.5211, 0.6893], ["O", 0.3171, 0.6307, 0.9603], ["Hf", 0.2756, 0.9315, 0.7016], ["O", 0.9366, 0.3837, 0.7554], ["O", 0.6865, 0.005, 0.914], ["O", 0.6852, 0.9293, 0.7229], ["O", 0.0112, 0.1125, 0.9121], ["O", 0.3718, 0.6907, 0.8129], ["Hf", 0.6742, 0.6824, 0.6637], ["Mg", 0.1602, 0.1464, 0.9401], ["Mg", 0.9876, 0.8076, 0.937], ["O", 0.8401, 0.809, 0.6895], ["Hf", 0.897, 0.5247, 0.7789], ["O", 0.5042, 0.0978, 0.9081], ["O", 0.0873, 0.7931, 0.6899], ["Mg", 0.8354, 0.4831, 0.9399], ["Hf", 0.0448, 0.209, 0.6647], ["O", 0.3183, 0.677, 0.6388], ["O", 0.1491, 0.8357, 0.638], ["Hf", 0.6306, 0.1758, 0.8162], ["O", 0.3084, 0.8087, 0.9121], ["O", 0.852, 0.8751, 0.8571], ["O", 0.9005, 0.5045, 0.6986], ["Hf", 0.1588, 0.6284, 0.9368], ["Mg", 0.5202, 0.8742, 0.7944], ["O", 0.0626, 0.6646, 0.7449], ["O", 0.8679, 0.2028, 0.6425], ["O", 0.0165, 0.6637, 0.9132], ["O", 0.2099, 0.2572, 0.7838], ["O", 0.5774, 0.574, 0.8546], ["O", 0.022, 0.0412, 0.6398], ["O", 0.6884, 0.3193, 0.9623], ["Hf", 0.8211, 0.0297, 0.8386], ["O", 0.4326, 0.3181, 0.7306], ["O", 0.1947, 0.4357, 0.7435], ["O", 0.6093, 0.8631, 0.8614], ["O", 0.5341, 0.6385, 0.7439], ["Mg", 0.6649, 0.6653, 0.9436], ["O", 0.1766, 0.8195, 0.9605], ["Hf", 0.1784, 0.5539, 0.8255], ["O", 0.2402, 0.3413, 0.6849], ["Mg", 0.923, 0.6886, 0.7159], ["Mg", 0.0915, 0.0495, 0.7776], ["O", 0.0588, 0.3622, 0.8093], ["O", 0.7555, 0.3595, 0.8], ["Mg", 0.0808, 0.2973, 0.8939], ["O", 0.497, 0.6849, 0.6851], ["O", 0.0981, 0.638, 0.7985], ["Hf", 0.1575, 0.7827, 0.8806], ["O", 0.9685, 0.0316, 0.8118], ["Mg", 0.0035, 0.8634, 0.6586], ["O", 0.6721, 0.3194, 0.6395], ["O", 0.647, 0.7731, 0.799], ["O", 0.2039, 0.324, 0.9597], ["O", 0.8263, 0.6451, 0.9588], ["O", 0.8504, 0.6692, 0.7974], ["O", 0.9672, 0.3075, 0.6923], ["O", 0.5219, 0.6371, 0.9111], ["O", 0.4892, 0.5275, 0.6401], ["O", 0.7557, 0.5252, 0.7482], ["O", 0.3491, 0.9215, 0.8614], ["Hf", 0.217, 0.818, 0.7701], ["O", 0.4959, 0.0126, 0.9615], ["Hf", 0.0556, 0.4831, 0.7184], ["Mg", 0.491, 0.8457, 0.6576], ["O", 0.2423, 0.1656, 0.8513], ["Hf", 0.6748, 0.1549, 0.9402], ["Hf", 0.4935, 0.6036, 0.8193], ["O", 0.4352, 0.0097, 0.8039], ["Hf", 0.3254, 0.9841, 0.9361], ["O", 0.8284, 0.7008, 0.6381], ["Hf", 0.0521, 0.2928, 0.7687], ["Hf", 0.3472, 0.4881, 0.934], ["Hf", 0.4948, 0.7772, 0.7237], ["Hf", 0.6276, 0.2537, 0.8819], ["O", 0.5002, 0.5068, 0.9611], ["O", 0.3126, 0.1292, 0.9593], ["O", 0.1594, 0.932, 0.7982], ["O", 0.496, 0.2173, 0.8436], ["Hf", 0.4032, 0.3571, 0.8666], ["O", 0.3431, 0.1099, 0.6827], ["O", 0.1619, 0.9597, 0.9105], ["Mg", 0.501, 0.919, 0.8878], ["O", 0.2905, 0.3353, 0.9012], ["O", 0.6934, 0.8348, 0.9627], ["O", 0.873, 0.8121, 0.7462], ["Mg", 0.52, 0.1622, 0.6622], ["Hf", 0.8341, 0.9848, 0.9355], ["Hf", 0.6256, 0.3898, 0.7169], ["O", 0.9991, 0.5053, 0.9618], ["O", 0.098, 0.8827, 0.8533], ["Hf", 0.8358, 0.3533, 0.6663], ["O", 0.1719, 0.3656, 0.6365], ["O", 0.4168, 0.8747, 0.6961], ["Hf", 0.3239, 0.5212, 0.6643], ["O", 0.5641, 0.385, 0.8903], ["O", 0.2058, 0.5863, 0.6895], ["O", 0.4982, 0.0071, 0.6396], ["O", 0.2359, 0.9605, 0.7414], ["O", 0.1711, 0.4848, 0.9139], ["Hf", 0.3, 0.0246, 0.8334], ["Mg", 0.9566, 0.8409, 0.8223], ["Hf", 0.8771, 0.9578, 0.7207], ["O", 0.982, 0.5053, 0.6403], ["O", 0.7773, 0.3194, 0.9112], ["O", 0.6496, 0.8303, 0.6402], ["Hf", 0.7012, 0.6697, 0.7695]]}, "definitions": "The barrier for holes is the channel's valence edge less the insulator's, and that for electrons is the insulator's conduction edge less the channel's. By our own rule, the glass's valence edge passes over one filled level for every 20 anions, which in oxides usually puts it 0.2 to 0.7 eV under the highest, and with nitrogen can put it further. Its conduction edge passes over up to as many empty levels that are spread over fewer than ten atoms.", "run_times": ["r²SCAN and HSE06 on the channel's crystal (4 atoms): 11 s on 16 vCPUs (Intel Xeon).", "melt, quench and vibrations of the glass with PET-MAD, 6 runs (104 atoms): 1,534 to 2,556 s each on 4 vCPUs (AMD EPYC).", "r²SCAN relaxation of the glass in the DFT code, 6 runs (104 atoms): 89 to 651 s each on 16 vCPUs (AMD EPYC, Intel Xeon).", "levels of the glass in the DFT code, once with HSE06 and twice with dielectric-dependent PBE0, 6 runs (104 atoms): 507 to 1,567 s each on 16 vCPUs (AMD EPYC, Intel Xeon).", "melt and quench of the insulator on the channel with PET-MAD, 10 runs (294 atoms): 1,139 to 3,382 s each on 16 vCPUs (AMD EPYC).", "r²SCAN relaxation of the stack in the DFT code, 10 runs (384 atoms): 464 to 946 s each on 16 vCPUs (AMD EPYC, Intel Xeon)."]}